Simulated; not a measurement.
{"material": "amorphous SiO₂/largely crystalline HfO₂ with an oxide layer of 50% Be and 50% Ti", "family": "dipole layers between amorphous silica and largely crystalline hafnia", "design": {"dopant": "Ti", "codopant": "Be", "share": 50}, "added_cations_1e14_per_cm2": {"Be": 3.63, "Ti": 3.63}, "method": "Learned potentials made this structure. NEP89 quenched the two films, and PET-MAD relaxed them, and then, with every mass set to 25 u, melted the middle of the stack at 5000 K, held it at 3200 K for 4.5 ps, cooled it to 1400 K in 9 ps and then to 100 K, and relaxed it. r²SCAN at 500 eV (PAW, Γ point, dipole correction) then relaxed it for up to 12 steps, towards 0.12 eV/Å. Atoms tagged 0 stayed where the potentials put them, and those tagged 2 moved as one body. The undoped stacks' and crystalline oxides' values were calculated beforehand in the DFT code, with the same PAW files. A threshold shift is the vacuum step of a blank, which is the same stack with a layer of HfO₂, less this stack's.", "check_against_measurements": "This method missed its check: for six elements, differences between mean shifts were 0.32 V off, where 0.25 was allowed and predicting no change gives 0.44. That supports a large change's direction, and not its size. The other quantities are unchecked. No measured shift was compared for Be. Measured with Ti alone, in other stacks: about +0.25 V for 1 nm of its oxide (Maeng et al., Applied Physics Letters 96, 082905, 2010).", "limits": "There is no silicon channel, gate metal or fixed charge, and the layer was put at the interface by hand. The potentials have no explicit long-range electrostatics. PET-MAD's energies favour large dipoles more than r²SCAN's do, so it probably exaggerates differences between layers. The slab's free faces can set its gap. The melt's height is fixed by an assumed volume for each oxide, which the added thickness mostly repeats.", "note": "This is one small glass. Its step scatters from glass to glass by 0.6 to 1.2 V, depending on the layer, so only the mean of many is a prediction. A state's shares are as the DFT code divides it among the atoms, and another division would give other shares.", "zero_of_the_shifts": "The blank only adds HfO₂ to HfO₂, which should shift nothing, yet its vacuum step lies 0.26 ± 0.05 V from that of the stack with no layer, for an unknown cause. So the zero of these shifts is unsure by about that much, and those from the blank were mostly more negative than the measured ones.", "threshold_shift_of_all_cells_V": {"mean": 0.081, "standard_error": 0.068, "cells": 128, "mean_from_the_stack_with_no_layer": 0.345}, "r2SCAN": {"vacuum_step_hafnia_less_silica_eV": -2.039, "slab_gap_eV": 3.033, "highest_filled_state_shares": {"O": 0.94, "Si": 0.03, "Hf": 0.0, "Be": 0.02, "Ti": 0.0}, "lowest_empty_state_shares": {"O": 0.2, "Si": 0.01, "Hf": 0.02, "Be": 0.0, "Ti": 0.76}, "threshold_shift_V": 0.773, "largest_force_left_eV_per_angstrom": 0.065, "dopants": {"Be": {"effective_coordination_number": 3.55, "oxygen_bond_angstrom": 1.614, "share_of_its_oxygens_on_Si": 0.54, "share_of_its_oxygens_on_Hf": 0.46}, "Ti": {"effective_coordination_number": 3.89, "oxygen_bond_angstrom": 1.837, "share_of_its_oxygens_on_Si": 0.44, "share_of_its_oxygens_on_Hf": 0.5}}, "Si_O_Si_bridges": 37, "oxygens_on_one_Si": 22, "O_O_bonds": 0}, "structure_from_the_learned_potentials": {"cell_angstrom": [10.5, 10.5, 28.0], "elements": "O O Si O O O O O O Si Si O Si Si Si O O O Si O O O Si O O O Si Si O O Si O O O Si O Si O O Si O O O O O Si O Si O Si Si O O Si Si Si O O O O O Si O O O O Si Si O O O O Hf O O Hf Hf O O Hf O O O Hf O O O O O O O O O Hf O O O Hf Hf O O Hf O Hf O O Hf O Hf O Hf O O O Hf O Hf Hf O O O O O Hf Hf O Hf Hf Hf Hf O O O O O O Hf O O O O Hf O O O O Be O O O O Be O O Ti Ti Be O O O Be Ti O Ti", "tags": "01111011100000101111101111100001011011100010001001100011011011101101010121122121111122211211222211222111122221212111122222112112111111221122222211111111111111111111", "positions_angstrom": [[4.499, 5.243, 7.902], [1.856, 2.996, 9.761], [6.458, 4.811, 11.452], [5.509, 7.0, 14.912], [6.281, 5.652, 12.872], [5.368, 9.921, 7.732], [5.905, 3.272, 11.672], [9.384, 0.134, 10.462], [0.125, 4.944, 10.23], [0.792, 3.009, 8.552], [7.914, 2.068, 6.278], [8.447, 5.785, 8.411], [2.76, 0.124, 5.538], [0.438, 2.083, 5.768], [9.153, 5.678, 9.952], [2.792, 8.955, 5.124], [2.052, 4.252, 12.111], [9.56, 7.189, 10.44], [10.139, 7.19, 15.06], [8.008, 4.998, 10.918], [1.666, 7.928, 10.303], [0.823, 3.657, 5.383], [3.153, 8.523, 10.396], [6.011, 1.319, 9.671], [8.704, 6.827, 14.361], [7.966, 2.054, 11.256], [0.133, 1.891, 13.506], [3.788, 9.513, 7.925], [1.086, 4.467, 7.834], [6.609, 2.054, 5.273], [2.963, 7.455, 5.955], [4.248, 7.438, 9.858], [4.731, 3.863, 5.648], [0.848, 6.574, 12.389], [4.252, 5.851, 9.424], [4.02, 1.155, 5.119], [1.685, 4.426, 10.556], [7.48, 1.686, 16.599], [3.459, 9.3, 11.778], [8.201, 5.135, 6.954], [9.337, 1.757, 5.525], [6.716, 5.608, 6.385], [9.301, 1.999, 14.477], [8.079, 3.522, 6.982], [2.84, 0.066, 7.157], [6.01, 0.874, 8.147], [5.509, 5.339, 10.279], [5.057, 2.26, 5.805], [9.622, 5.495, 6.184], [9.44, 1.711, 10.655], [6.386, 1.798, 11.161], [3.342, 8.028, 7.432], [1.396, 0.926, 5.077], [5.08, 5.308, 6.373], [5.489, 8.679, 18.387], [7.253, 3.29, 16.453], [7.493, 1.018, 7.469], [0.875, 3.168, 14.249], [0.347, 8.534, 14.647], [1.676, 6.366, 5.972], [2.798, 5.376, 9.891], [4.711, 9.924, 12.567], [9.872, 2.591, 9.355], [4.261, 6.503, 5.574], [3.349, 9.783, 9.423], [7.345, 6.393, 16.863], [0.707, 5.04, 6.321], [0.403, 7.643, 11.277], [0.707, 1.94, 7.35], [1.01, 0.531, 13.865], [5.08, 1.998, 7.418], [5.68, 0.584, 11.999], [9.062, 4.696, 21.384], [5.382, 10.02, 19.272], [8.391, 4.138, 15.59], [3.811, 2.109, 22.489], [7.311, 2.11, 22.491], [5.504, 5.179, 19.28], [5.56, 6.058, 22.864], [2.376, 8.805, 17.496], [3.128, 8.818, 15.574], [6.61, 7.699, 18.915], [8.928, 7.242, 19.04], [2.541, 0.367, 15.275], [0.307, 8.832, 21.108], [9.063, 3.253, 22.913], [3.81, 8.831, 21.105], [6.192, 9.034, 16.947], [9.368, 4.843, 19.22], [3.815, 6.11, 20.905], [5.528, 2.037, 18.854], [3.772, 4.188, 17.566], [7.305, 8.83, 21.106], [9.055, 9.944, 21.391], [7.309, 6.111, 20.905], [9.056, 0.81, 22.863], [1.842, 4.976, 19.309], [0.205, 6.528, 18.531], [5.558, 9.948, 21.394], [7.315, 3.581, 21.097], [2.06, 3.251, 22.907], [0.372, 3.406, 18.658], [6.532, 10.422, 14.7], [7.412, 5.726, 18.775], [9.415, 2.065, 19.117], [0.311, 6.112, 20.904], [5.563, 4.698, 21.382], [5.559, 0.813, 22.87], [0.307, 7.355, 22.494], [1.834, 2.034, 18.798], [3.809, 7.356, 22.494], [3.778, 0.028, 17.168], [9.055, 8.499, 22.918], [0.694, 5.936, 14.902], [0.309, 0.339, 18.551], [2.23, 10.095, 19.265], [8.26, 8.419, 17.539], [0.309, 2.108, 22.487], [2.058, 6.056, 22.86], [3.813, 3.58, 21.095], [2.059, 0.809, 22.861], [0.307, 0.861, 20.904], [10.467, 2.289, 16.909], [5.162, 9.01, 15.145], [7.305, 7.355, 22.495], [0.577, 8.545, 18.447], [7.125, 5.828, 14.903], [2.058, 9.943, 21.389], [7.463, 1.559, 18.77], [3.652, 5.785, 18.734], [8.814, 9.736, 16.14], [7.385, 3.699, 18.012], [2.878, 5.017, 15.193], [1.2, 10.425, 16.789], [3.816, 0.861, 20.906], [2.058, 8.499, 22.916], [3.768, 1.152, 18.81], [0.077, 9.004, 12.06], [7.306, 0.861, 20.907], [0.311, 3.581, 21.093], [5.556, 8.502, 22.923], [2.062, 4.695, 21.382], [9.059, 6.058, 22.862], [5.561, 3.255, 22.908], [9.026, 10.231, 13.309], [4.091, 7.835, 18.307], [0.049, 9.564, 13.575], [8.741, 10.142, 18.838], [5.952, 3.928, 15.646], [4.061, 0.009, 13.951], [3.606, 6.47, 12.976], [9.379, 9.93, 11.784], [5.464, 8.561, 13.083], [10.435, 2.091, 11.931], [3.995, 3.783, 15.868], [2.114, 5.635, 13.326], [5.084, 6.9, 13.266], [9.812, 7.182, 16.685], [0.523, 4.72, 17.055], [2.109, 6.678, 17.351], [1.666, 5.627, 16.143], [10.236, 3.496, 15.642], [3.283, 2.182, 15.606], [8.217, 0.35, 14.893]]}, "structure_after_r2SCAN": {"cell_angstrom": [10.5, 10.5, 28.0], "elements": "O O Si O O O O O O Si Si O Si Si Si O O O Si O O O Si O O O Si Si O O Si O O O Si O Si O O Si O O O O O Si O Si O Si Si O O Si Si Si O O O O O Si O O O O Si Si O O O O Hf O O Hf Hf O O Hf O O O Hf O O O O O O O O O Hf O O O Hf Hf O O Hf O Hf O O Hf O Hf O Hf O O O Hf O Hf Hf O O O O O Hf Hf O Hf Hf Hf Hf O O O O O O Hf O O O O Hf O O O O Be O O O O Be O O Ti Ti Be O O O Be Ti O Ti", "tags": "01111011100000101111101111100001011011100010001001100011011011101101010121122121111122211211222211222111122221212111122222112112111111221122222211111111111111111111", "positions_angstrom": [[4.499, 5.243, 7.902], [1.898, 2.957, 9.722], [6.526, 4.7, 11.445], [5.69, 6.836, 14.937], [6.399, 5.519, 12.882], [5.368, 9.921, 7.732], [5.988, 3.163, 11.707], [9.455, 0.008, 10.449], [0.166, 4.864, 10.221], [0.792, 3.009, 8.552], [7.914, 2.068, 6.278], [8.447, 5.785, 8.411], [2.76, 0.124, 5.538], [0.438, 2.083, 5.768], [9.192, 5.619, 9.938], [2.792, 8.955, 5.124], [2.112, 4.129, 12.107], [9.631, 7.105, 10.472], [10.298, 6.997, 15.058], [8.063, 4.904, 10.892], [1.742, 7.832, 10.256], [0.823, 3.657, 5.383], [3.221, 8.447, 10.374], [6.023, 1.282, 9.682], [8.864, 6.582, 14.384], [8.027, 1.91, 11.268], [0.235, 1.699, 13.495], [3.788, 9.513, 7.925], [1.086, 4.467, 7.834], [6.609, 2.054, 5.273], [2.963, 7.455, 5.955], [4.328, 7.378, 9.838], [4.731, 3.863, 5.648], [0.994, 6.472, 12.371], [4.302, 5.787, 9.441], [4.02, 1.155, 5.119], [1.733, 4.358, 10.558], [7.656, 1.444, 16.604], [3.552, 9.156, 11.785], [8.201, 5.135, 6.954], [9.337, 1.757, 5.525], [6.716, 5.608, 6.385], [9.421, 1.789, 14.484], [8.079, 3.522, 6.982], [2.84, 0.066, 7.157], [6.01, 0.874, 8.147], [5.544, 5.231, 10.297], [5.057, 2.26, 5.805], [9.622, 5.495, 6.184], [9.499, 1.586, 10.651], [6.442, 1.682, 11.179], [3.342, 8.028, 7.432], [1.396, 0.926, 5.077], [5.08, 5.308, 6.373], [5.674, 8.386, 18.4], [7.416, 3.047, 16.454], [7.493, 1.018, 7.469], [0.993, 2.969, 14.227], [0.459, 8.356, 14.616], [1.676, 6.366, 5.972], [2.85, 5.326, 9.929], [4.809, 9.764, 12.58], [9.905, 2.52, 9.382], [4.261, 6.503, 5.574], [3.369, 9.739, 9.437], [7.522, 6.136, 16.871], [0.707, 5.04, 6.321], [0.513, 7.53, 11.263], [0.707, 1.94, 7.35], [1.111, 0.342, 13.867], [5.08, 1.998, 7.418], [5.75, 0.45, 12.007], [9.26, 4.398, 21.397], [5.543, 9.718, 19.29], [8.542, 3.914, 15.601], [4.008, 1.811, 22.502], [7.508, 1.812, 22.504], [5.693, 4.899, 19.294], [5.757, 5.76, 22.877], [2.566, 8.522, 17.5], [3.241, 8.572, 15.567], [6.799, 7.422, 18.943], [9.114, 6.958, 19.026], [2.623, 0.119, 15.276], [0.504, 8.534, 21.121], [9.261, 2.956, 22.926], [4.008, 8.534, 21.118], [6.361, 8.759, 16.962], [9.566, 4.551, 19.232], [4.012, 5.812, 20.918], [5.732, 1.738, 18.882], [3.957, 3.906, 17.551], [7.502, 8.532, 21.119], [9.252, 9.646, 21.404], [7.506, 5.814, 20.918], [9.253, 0.512, 22.876], [2.046, 4.682, 19.315], [0.392, 6.259, 18.531], [5.756, 9.65, 21.407], [7.512, 3.284, 21.11], [2.257, 2.953, 22.92], [0.573, 3.137, 18.628], [6.651, 10.244, 14.735], [7.602, 5.452, 18.778], [9.636, 1.774, 19.106], [0.508, 5.814, 20.917], [5.76, 4.4, 21.395], [5.756, 0.515, 22.883], [0.505, 7.057, 22.507], [2.021, 1.745, 18.806], [4.006, 7.058, 22.507], [3.971, -0.244, 17.146], [9.252, 8.202, 22.931], [0.886, 5.771, 14.897], [0.517, 0.047, 18.61], [2.452, 9.814, 19.278], [8.427, 8.158, 17.539], [0.506, 1.81, 22.501], [2.256, 5.758, 22.873], [4.01, 3.282, 21.108], [2.256, 0.511, 22.874], [0.504, 0.563, 20.917], [10.65, 2.079, 16.878], [5.288, 8.828, 15.176], [7.502, 7.058, 22.508], [0.803, 8.252, 18.513], [7.266, 5.608, 14.912], [2.256, 9.645, 21.402], [7.676, 1.289, 18.776], [3.849, 5.491, 18.732], [8.938, 9.499, 16.144], [7.566, 3.437, 18.018], [3.037, 4.767, 15.182], [1.356, 10.144, 16.836], [4.014, 0.563, 20.92], [2.256, 8.201, 22.93], [3.966, 0.861, 18.808], [0.216, 8.904, 12.036], [7.503, 0.564, 20.92], [0.508, 3.283, 21.106], [5.753, 8.205, 22.936], [2.26, 4.397, 21.395], [9.256, 5.76, 22.875], [5.759, 2.958, 22.922], [9.119, 10.039, 13.301], [4.281, 7.543, 18.318], [0.155, 9.391, 13.556], [8.938, 9.856, 18.861], [6.106, 3.676, 15.654], [4.17, -0.18, 13.983], [3.762, 6.305, 13.008], [9.49, 9.798, 11.765], [5.572, 8.403, 13.094], [10.511, 1.925, 11.931], [4.134, 3.513, 15.842], [2.25, 5.505, 13.317], [5.243, 6.739, 13.297], [10.002, 6.987, 16.685], [0.691, 4.501, 17.044], [2.304, 6.403, 17.349], [1.845, 5.395, 16.129], [10.395, 3.302, 15.638], [3.34, 1.939, 15.652], [8.348, 0.136, 14.909]]}, "run_times": ["melt and quench of 2 cells with the learned potential PET-MAD, 64 runs (164 atoms): 2,217 to 6,527 s each on 4 vCPUs (AMD EPYC, Intel Xeon).", "r²SCAN relaxation, 128 runs (164 atoms): 104 to 839 s each on 16 vCPUs (AMD EPYC, Intel Xeon).", "HSE06 single point, 4 runs (164 atoms): 380 to 562 s each on 16 vCPUs (AMD EPYC)."]}